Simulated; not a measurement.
{"formula": "Cu3VTe3Se", "space_group": "R3m", "property": "Pockels effect", "method": {"name": "r²SCAN perturbation theory for χ⁽²⁾, the Raman tensors, the Born charges and the vibrations at Γ, in a clamped cell at 0 K and at low optical frequency", "program": "The DFT code, with our own scripts for combining those by Veithen, Gonze and Ghosez's formula", "known_error": "In our tests on three crystals whose gaps in r²SCAN are under 1.5 eV, CdSe's r was 0.9 times the measured one, GaAs's 1.4 times, and CuCl's had the wrong sign."}, "notes": ["r is in Voigt's notation, with x along a and z along c. Symmetry gives the entries that aren't listed, and all change sign in the inverted crystal.", "Each largest value is over all polarisations of the light and directions of the field. The field's sense, which isn't given, is the one that makes r positive, and its parts' signs follow that.", "A field E changes the refractive index n by −n³rE/2.", "Copper's filled 3d levels lie too high in r²SCAN, which often makes the gap far too narrow, so the electrons' response may be several times too large.", "The values leave out spin–orbit coupling.", "The remaining notes are on the crystal's structure and ground state.", "r²SCAN puts Cu's and Ag's filled d levels too high, so such a compound's gap is typically 0.6 to 1.1 eV too narrow, and can close."], "structure": {"cell": {"a": 8.174, "c": 10.265}, "sites": [["Cu", "9b", 0.1638, 0.8362, 0], ["V", "3a", 0, 0, 0.1662], ["Te", "9b", 0.1704, 0.8296, 0.2496], ["Se", "3a", 0, 0, 0.9379]], "relaxed_in": "r²SCAN", "starting_structure": "a calculated one from the Materials Project"}, "values": {"largest_r_pm_per_V": 0.83, "largest_n3r_pm_per_V": 25.1, "largest_n3r_over_the_permittivity_along_the_field_pm_per_V": 2.44, "of_the_largest_r": {"light_polarised": "at θ = 79° from z and φ = −30° from x", "field": "at θ = 78° from z and φ = 150° from x", "electrons_part_pm_per_V": 1.19, "ions_part_pm_per_V": -0.36, "clamped_permittivity_along_the_field": 10.3, "vibrations_that_give_most": [{"frequency_cm-1": 104, "part_pm_per_V": -0.48, "kinetic_energy": "64% on Te and 27% on Cu"}, {"frequency_cm-1": 111, "part_pm_per_V": 0.15, "kinetic_energy": "42% on Te, 28% on Se and 22% on Cu"}]}, "r_pm_per_V": {"r33": -0.8, "r22": -0.76, "r13": 0.21, "r51": -0.21}, "electrons_parts_pm_per_V": {"r33": -0.23, "r22": -1.21, "r13": -0.26, "r51": -0.27}, "ions_parts_pm_per_V": {"r33": -0.57, "r22": 0.45, "r13": 0.47, "r51": 0.07}, "refractive_indices_for_light_polarised": {"across c": 3.124, "along c": 3.032}}, "ground_state": {"method": "r²SCAN", "program": "dft", "energy_above_hull_meV_per_atom": 2, "magnetic_order": "none"}, "notes_on_the_results": {"notes": ["The electrons' response keeps r²SCAN's own gap, which is about 0.7 eV on its k-mesh, though a mesh can miss the band edges. The cell is clamped, as above its acoustic resonances, so the part that a piezoelectric strain adds is left out.", "The product n³r is largest for about the same light and field as r.", "The ratio of n³r to the clamped permittivity along the field is largest for about the same light and field as r."]}, "run_times": {"this_property": ["r²SCAN DFPT Raman tensors and χ⁽²⁾ with their ground state (8 atoms, 4×4×4 k-mesh, 6×6×6 k-mesh for the density and further k-points of its own for the field's response): 1.8 min on 16 vCPUs (AMD EPYC).", "r²SCAN DFPT Γ-point phonons, permittivity and Born charges with their ground state (8 atoms, 108 k-points, 256-point k-mesh for the density and further k-points of its own for the field's response): 55 s on 16 vCPUs (AMD EPYC).", "Together these used 44 vCPU-minutes."]}}